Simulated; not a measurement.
{"material": "ScIr3", "space_group": "Pm-3m (221)", "method": "Plane-wave PAW DFT in our DFT code, on a perfect, fully ordered crystal, which may really be disordered, or stable only at another pressure or temperature. The main method, r²SCAN, relaxed it at 0 K within its space group, and searched its primitive cell for a lower electronic or magnetic state. Its Fermi surface is in r²SCAN, PBEsol, LAK (the meta-GGA of Lebeda, Aschebrock and Kümmel), HSE06 and r²SCAN with spin–orbit coupling, all from that structure and any moments, with no further search. Spin–orbit coupling is left out unless it's named. The interpolated bands were cut into sheets at a row of energies, for a thermal mean at 295 K, and Chambers's formula was summed over the electrons' semiclassical orbits on them, without magnetic breakdown. Except in any section on phonons, the scattering isn't calculated. Every state is assumed to have either the same mean free path λ or the same relaxation time, whose size then cancels from the weak-field Hall coefficient. In r²SCAN, PBEsol, LAK and HSE06 the sheets are the program's coarser ones, since the run with the usual ones failed. The Hall tensors for assumed scattering in r²SCAN, PBEsol, LAK and HSE06, at 295 K, and any bands' parts of them, come instead from further runs, in which our own code summed the weak-field limit of Chambers's formula over the sheets' triangles, with no orbits. Those sheets were cut at the usual accuracy, though in r²SCAN, PBEsol, LAK and HSE06 without the program's optional refinement.", "definitions": "The Hall tensor R is that of E = (R B) × J, and is negative for electrons. Its mean is a third of its trace. The Hall density is 1/|eR|, from that mean, and counts the carriers only for a single round pocket. ρλ is the resistivity times an equal path, and its mean is that of the mean conductivity. The Hall mobility is the size of the mean R over the mean resistivity, so in an anisotropic metal it mixes directions. It's left out where the anisotropy is extreme, or puts it above the mobility for every choice of axes. The ballistic conductance is per area of the named plane. x lies along a, y in the plane of a and b, and z at right angles to both.", "tests": "Our tests, as shares of a Hall tensor's largest component (or of 0.5e-10 m³/C, if that is more), for assumed scattering: in the main method, finer meshes and sheets moved about 4,000 metals' tensors at 0 K by a median 0.3%, about one in 100 by over 10%, and the worst by 56%. Our own sum over the triangles stands in for the orbits where the usual sheets failed, where ρλ differs over tenfold between directions, or where the tensors at 0 and 295 K lie very far apart. In PBEsol, VASP with BoltzTraP2 repeated 131 cells of up to 8 atoms within a median 2.5% for equal paths and 5% for equal times, though a tenth were over about 20% off, and the worst 73%. The finer settings moved the mean transverse magnetoresistance at 100 T nm by a median 0.3% of itself and up to 20%, where it's over 0.001%. HSE06's k-mesh is twice as coarse as the others', and neither it nor the phonons' meshes were tested.", "lab_check": "Our Hall coefficients missed their lab check, which was fixed beforehand for equal paths. In 15 nonmagnetic compounds at room temperature, two of them silicides and none an aluminide, the main method's differed from the measured ones by a median 59%, with one sign wrong, and 5 of 14 elements' signs were wrong too. For equal times the compounds' differed by 57%, with no sign wrong. With the phonons' own scattering they differed by 39%, with no sign wrong, in the 14 that gave a value. Most of the measurements are of films or were read off figures, and three doubtful ones were left out. Other studies of three of our worst misses, which we looked for only afterwards, differ from those used by up to tenfold and lie nearer to ours, so these figures may overstate our errors up to twofold.", "series": ["The Ir–Sc system: Hall coefficients", "Crystals in Pm-3m with 3 Ir and 1 X in the primitive cell: Hall coefficients", "Crystals in Pm-3m with 1 Sc and 3 X in the primitive cell: Hall coefficients"], "doubts": ["Some of these results are doubtful; see the notes after them."], "with_the_phonons'_scattering": {"method": "The linearised Boltzmann equation was solved at 295 K, at each functional's own 0 K lattice and without spin–orbit coupling, with harmonic phonons and their couplings from density-functional perturbation theory. It leaves out thermal expansion, anharmonicity, defects and all other scattering. The mean free path is ρλ over the resistivity, averaged over three axes.", "by_method": {"r²SCAN": {"Hall_coefficient_1e-10_m3_C": 1.46, "resistivity_uohm_cm": 21.3, "mean_free_path_nm": 2.94, "Hall_mobility_cm2_V_s": 6.8, "cell_lengths_A": [3.919, 3.919, 3.919]}, "PBEsol": {"Hall_coefficient_1e-10_m3_C": 1.38, "resistivity_uohm_cm": 18.5, "mean_free_path_nm": 3.25, "Hall_mobility_cm2_V_s": 7.4, "cell_lengths_A": [3.896, 3.896, 3.896]}, "RPBE": {"Hall_coefficient_1e-10_m3_C": 1.47, "resistivity_uohm_cm": 23.1, "mean_free_path_nm": 2.73, "Hall_mobility_cm2_V_s": 6.4, "cell_lengths_A": [3.965, 3.965, 3.965]}}, "the_resistivity's_lab_check": "This method missed its lab check. At room temperature the main method differed from the measured phonon-limited resistivities of 10 compounds by a factor of 1.6 on average (7 too low). Studies of one compound can differ by 70%. It differed from 16 less certain values, most of which include defects' resistance, by a factor of 1.9 on average (15 too low)."}, "Hall_coefficient_at_295_K_for_assumed_scattering_1e-10_m3_C": {"r²SCAN": {"equal_mean_free_paths": 0.497, "equal_relaxation_times": 1.2}, "PBEsol": {"equal_mean_free_paths": 0.462, "equal_relaxation_times": 1.28}, "LAK": {"equal_mean_free_paths": 0.539, "equal_relaxation_times": 1.25}, "HSE06": {"equal_mean_free_paths": 0.472, "equal_relaxation_times": 1.49}, "r²SCAN with spin–orbit coupling": {"equal_mean_free_paths": 0.538, "equal_relaxation_times": 1.13}}, "its_mean_for_equal_paths": {"sign": "All 5 methods with a value have it positive, though they share that assumption.", "range_across_methods_1e-10_m3_C": 0.077, "as_percent_of_their_mean_size": 15.0}, "from_that_mean": {"r²SCAN": {"sign": "as of holes", "Hall_density_1e22_per_cm3": 12.6, "Hall_density_per_atom": 1.89, "Hall_mobility_for_each_nm_of_path_cm2_V_s": 0.791}, "PBEsol": {"sign": "as of holes", "Hall_density_1e22_per_cm3": 13.5, "Hall_density_per_atom": 2.03, "Hall_mobility_for_each_nm_of_path_cm2_V_s": 0.759}, "LAK": {"sign": "as of holes", "Hall_density_1e22_per_cm3": 11.6, "Hall_density_per_atom": 1.74, "Hall_mobility_for_each_nm_of_path_cm2_V_s": 0.85}, "HSE06": {"sign": "as of holes", "Hall_density_1e22_per_cm3": 13.2, "Hall_density_per_atom": 1.99, "Hall_mobility_for_each_nm_of_path_cm2_V_s": 0.652}, "r²SCAN with spin–orbit coupling": {"sign": "as of holes", "Hall_density_1e22_per_cm3": 11.6, "Hall_density_per_atom": 1.75, "Hall_mobility_for_each_nm_of_path_cm2_V_s": 0.77}}, "by_band_in_r²SCAN_for_equal_paths": {"about": "The bands near the Fermi level, upwards in energy, but for those with next to no part. Two that a screw axis sticks together on a face of the zone count as one.", "bands": [{"percent_of_the_conductivity": 1.5, "part_of_the_mean_Hall_coefficient_1e-10_m3_C": 0.089}, {"percent_of_the_conductivity": 5.0, "part_of_the_mean_Hall_coefficient_1e-10_m3_C": 0.156}, {"percent_of_the_conductivity": 6.0, "part_of_the_mean_Hall_coefficient_1e-10_m3_C": 0.185}, {"percent_of_the_conductivity": 11.4, "part_of_the_mean_Hall_coefficient_1e-10_m3_C": 0.347}, {"percent_of_the_conductivity": 22.3, "part_of_the_mean_Hall_coefficient_1e-10_m3_C": 0.414}, {"percent_of_the_conductivity": 45.2, "part_of_the_mean_Hall_coefficient_1e-10_m3_C": -0.345}, {"percent_of_the_conductivity": 8.5, "part_of_the_mean_Hall_coefficient_1e-10_m3_C": -0.35}]}, "magnetoresistance": {"about": "The rise of the resistivity in a field, in % and to no finer than 0.001, for equal paths. It depends only on the field times the path. A mean is over fields and currents along x, y and z. These values have no lab check.", "transverse_mean": {"r²SCAN": {"100 T nm": 1.2, "1000 T nm": 33.0}, "PBEsol": {"100 T nm": 1.1, "1000 T nm": 33.0}, "LAK": {"100 T nm": 1.3, "1000 T nm": 34.0}, "HSE06": {"100 T nm": 0.78, "1000 T nm": 27.0}, "r²SCAN with spin–orbit coupling": {"100 T nm": 0.68, "1000 T nm": 28.0}}, "longitudinal_mean": {"r²SCAN": {"100 T nm": 0.66, "1000 T nm": 10.0}, "PBEsol": {"100 T nm": 0.57, "1000 T nm": 11.0}, "LAK": {"100 T nm": 0.71, "1000 T nm": 11.0}, "HSE06": {"100 T nm": 0.45, "1000 T nm": 9.1}, "r²SCAN with spin–orbit coupling": {"100 T nm": 0.34, "1000 T nm": 10.0}}}, "Fermi_surface": {"r²SCAN": {"rho_lambda_1e-16_ohm_m2": 6.28, "mean_speed_1e5_m_s": 5.32, "ballistic_conductance_1e15_S_m2": {"(001)": 1.19, "(110)": 1.19, "(111)": 1.18}}, "PBEsol": {"rho_lambda_1e-16_ohm_m2": 6.1, "mean_speed_1e5_m_s": 5.25, "ballistic_conductance_1e15_S_m2": {"(001)": 1.23, "(110)": 1.22, "(111)": 1.22}}, "LAK": {"rho_lambda_1e-16_ohm_m2": 6.34, "mean_speed_1e5_m_s": 5.25, "ballistic_conductance_1e15_S_m2": {"(001)": 1.18, "(110)": 1.18, "(111)": 1.17}}, "HSE06": {"rho_lambda_1e-16_ohm_m2": 7.24, "mean_speed_1e5_m_s": 6.66, "ballistic_conductance_1e15_S_m2": {"(001)": 1.04, "(110)": 1.02, "(111)": 1.03}}, "r²SCAN with spin–orbit coupling": {"rho_lambda_1e-16_ohm_m2": 6.99, "mean_speed_1e5_m_s": 4.39, "ballistic_conductance_1e15_S_m2": {"(001)": 1.06, "(110)": 1.07, "(111)": 1.07}}}, "at_0_K": {"Hall_coefficient_1e-10_m3_C": {"r²SCAN": {"equal_mean_free_paths": 0.564, "equal_relaxation_times": 1.22}}, "largest_change_of_a_component_with_finer_meshes_and_sheets_in_r²SCAN": {"equal_mean_free_paths": {"1e-10_m3_C": 0.001, "percent_of_the_largest_component": 0.2}, "equal_relaxation_times": {"1e-10_m3_C": 0.003, "percent_of_the_largest_component": 0.3}}}, "copper_calculated_likewise": {"Hall_coefficient_at_295_K_1e-10_m3_C": {"with_the_phonons'_scattering": {"r²SCAN": -0.399, "PBEsol": -0.389, "RPBE": -0.477}, "equal_mean_free_paths": {"r²SCAN": -0.357, "PBEsol": -0.358, "LAK": -0.35, "HSE06": -0.375}, "equal_relaxation_times": {"r²SCAN": -0.452, "PBEsol": -0.453, "LAK": -0.444, "HSE06": -0.472}}, "transverse_magnetoresistance_at_100_T_nm_percent": {"r²SCAN": 0.027, "PBEsol": 0.027, "LAK": 0.027, "HSE06": 0.028}}, "structure_in_r²SCAN": {"conventional_cell": {"lengths_A": [3.9187, 3.9187, 3.9187], "angles_deg": [90.0, 90.0, 90.0]}, "primitive_vectors_A": [[3.9187, 0.0, 0.0], [0.0, 3.9187, 0.0], [0.0, 0.0, 3.9187]], "fractional_sites": [["Sc", 0.0, 0.0, 0.0], ["Ir", 0.0, 0.5, 0.5], ["Ir", 0.5, 0.0, 0.5], ["Ir", 0.5, 0.5, 0.0]]}, "notes_on_the_results": {"doubts": ["In HSE06 the program warned of a possible lower state, with a gap or unpaired spins, though true metals can get that warning too. None was searched for."]}, "run_times": ["r²SCAN relaxation of the crystal, with a search for lower electronic states, in our DFT code (4 atoms): 23 s on 32 vCPUs (AMD EPYC).", "r²SCAN Fermi sheets at 295 K, with their orbits in a magnetic field, in our DFT code, in which at least one calculation stopped for want of memory: 16 s on 16 vCPUs (AMD EPYC).", "r²SCAN Fermi sheets at 295 K, with their orbits in a magnetic field, in our DFT code (4 atoms): 453 s on 16 vCPUs (AMD EPYC 9755).", "r²SCAN Fermi sheets at 0 K, with their orbits in a magnetic field, in our DFT code, 2 runs (4 atoms): 34 to 98 s each on 16 vCPUs (AMD EPYC).", "PBEsol Fermi sheets at 295 K, with their orbits in a magnetic field, in our DFT code, in which at least one calculation stopped for want of memory: 22 s on 16 vCPUs (Intel Xeon).", "PBEsol Fermi sheets at 295 K, with their orbits in a magnetic field, in our DFT code (4 atoms): 67 s on 16 vCPUs (Intel Xeon).", "LAK Fermi sheets at 295 K, with their orbits in a magnetic field, in our DFT code, in which at least one calculation stopped for want of memory: 12 s on 16 vCPUs (AMD EPYC 9R45).", "LAK Fermi sheets at 295 K, with their orbits in a magnetic field, in our DFT code (4 atoms): 32 s on 16 vCPUs (AMD EPYC 9R45).", "HSE06 Fermi sheets at 295 K, with their orbits in a magnetic field, in our DFT code, in which at least one calculation stopped for want of memory: 76 s on 16 vCPUs (Intel Xeon).", "HSE06 Fermi sheets at 295 K, with their orbits in a magnetic field, in our DFT code (4 atoms): 40 s on 16 vCPUs (AMD EPYC 9755).", "r²SCAN with spin–orbit coupling Fermi sheets at 295 K, with their orbits in a magnetic field, in our DFT code (4 atoms): 113 s on 16 vCPUs (Intel Xeon).", "r²SCAN phonons and their Hall coefficient, in our DFT code (4 atoms): 715 s on 32 vCPUs (AMD EPYC).", "PBEsol relaxation of the crystal, with a search for lower electronic states, in our DFT code (4 atoms): 14 s on 32 vCPUs (AMD EPYC).", "PBEsol phonons and their Hall coefficient, in our DFT code (4 atoms): 301 s on 32 vCPUs (AMD EPYC).", "RPBE relaxation of the crystal, with a search for lower electronic states, in our DFT code (4 atoms): 27 s on 32 vCPUs (Intel Xeon).", "RPBE phonons and their Hall coefficient, in our DFT code (4 atoms): 800 s on 32 vCPUs (Intel Xeon).", "r²SCAN Fermi sheets at 295 K, for the sum over their triangles, in our DFT code (4 atoms): 99 s on 16 vCPUs (Intel Xeon).", "PBEsol Fermi sheets at 295 K, for the sum over their triangles, in our DFT code (4 atoms): 31 s on 16 vCPUs (AMD EPYC).", "LAK Fermi sheets at 295 K, for the sum over their triangles, in our DFT code (4 atoms): 55 s on 16 vCPUs (AMD EPYC).", "HSE06 Fermi sheets at 295 K, for the sum over their triangles, in our DFT code (4 atoms): 97 s on 16 vCPUs (Intel Xeon)."]}